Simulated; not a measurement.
{"formula": "BaLa2Te3", "space_group": "Immm", "property": "relaxed structure and formation energy", "method": {"name": "r²SCAN+rVV10", "program": "dft"}, "notes": ["A learned potential took the relaxation's first steps, and DFT finished it. No distortion of lower symmetry was looked for, except any that an order of spins or orbitals brings, so the crystal may be unstable against one.", "The values with spin–orbit coupling rest on a further run, with no atom moved. All the others leave it out.", "The hull is built from a list of measured and predicted phases of these elements, in the same method. Most of those were relaxed by a learned potential and then loosely by DFT, which in a few left the potential's cell as it was.", "The states at the Fermi level are averaged over about 0.1 eV.", "A label such as Te1 counts that element's sites, in the structure's order.", "The formation energy is relative to bcc Ba, double hcp La and trigonal Te."], "structure": {"cell": {"a": 4.649, "b": 6.634, "c": 14.093}, "sites": [["Ba", "2a", 0, 0, 0], ["La", "4i", 0, 0, 0.3381], ["Te", "2d", 0.5, 0, 0.5], ["Te", "4j", 0.5, 0, 0.1768]], "relaxed_in": "r²SCAN+rVV10", "before_relaxation": {"source": "a calculated one from the Alexandria database", "space_group": "Immm", "cell": {"a": 4.665, "b": 6.658, "c": 14.196}, "sites": [["Ba", "2a", 0, 0, 0], ["La", "4i", 0, 0, 0.3383], ["Te", "2d", 0.5, 0, 0.5], ["Te", "4j", 0.5, 0, 0.1779]]}}, "values": {"formation_energy_eV_per_atom": -1.889, "energy_above_hull_meV_per_atom": 43, "cohesive_energy_eV_per_atom": 4.92, "band_gap_eV": 0.0, "states_at_fermi_level_per_eV_per_atom": 0.52, "unenhanced_sommerfeld_coefficient_mJ_per_K2_per_mol_of_atoms": 1.23, "density_g_per_cm3": 6.1, "volume_Å3_per_atom": 36.22, "magnetic_order": "none", "formation_energy_with_spin_orbit_eV_per_atom": -1.883, "band_gap_with_spin_orbit_eV": 0.0, "states_at_fermi_level_with_spin_orbit_per_eV_per_atom": 0.52, "dimensions_of_bonding": 3, "is_polar": false, "nearest_neighbours_Å": {"La–Te": 3.25, "Ba–Te": 3.32}, "neighbours": {"Ba": "6 Te (2 at 3.32 and 4 at 3.41 Å) [BaTe₆ octahedron, angles 86 to 94°]", "La": "6 Te (2 at 3.25, 2 at 3.26 and 2 at 3.32 Å) [LaTe₆ octahedron]", "Te1": "4 La at 3.26 Å and 2 Ba at 3.32 Å", "Te2": "4 La (2 at 3.25 and 2 at 3.32 Å) and 2 Ba at 3.41 Å"}, "lowest_mixture_of_other_formulas": [{"formula": "LaTe", "space_group": "Fm-3m", "share_of_atoms": 0.667, "formation_energy_eV_per_atom": -1.842, "structure_is_from": "the Materials Project"}, {"formula": "BaTe", "space_group": "Fm-3m", "share_of_atoms": 0.333, "formation_energy_eV_per_atom": -2.114, "structure_is_from": "the Materials Project"}], "energy_above_that_mixture_meV_per_atom": 43}, "notes_on_the_results": {"notes": ["Through its 6 Te, Ba shares edges with 2 Ba and 10 La, and corners with 2 Ba (Ba–Te–Ba 180°) and 4 La. Through its 6 Te, La shares edges with 5 Ba and 7 La, and corners with 2 Ba and 4 La (La–Te–La 173 to 180°).", "Another structure of this formula, one from OQMD in space group P-3m1, lies 29 meV per atom below the crystal. That structure has a formation energy of −1.918 eV per atom and 36.4 Å³ per atom, and is listed with 6 atoms in its primitive cell. On its own mesh of k-points, that structure's gap is zero in r²SCAN+rVV10.", "No lower state came from starting with parallel or opposed spins."], "on_the_method": {"known_error": "On compounds with a large volume per atom in our tests, it missed measured formation enthalpies by 0.06 eV per atom and volumes by 1.7% on average. Its competing phases and elements may have used any of our builds. Put on one zero, their energies agreed within 0.13 meV per atom in nine of ten, but about one magnetic run in fifty ended in another state."}}, "run_times": {"relaxation_and_ground_state": ["The learned potential PET-MAD, first guess at the structure, which DFT may not use (6 atoms): 11 s on 4 vCPUs (Intel Xeon).", "r²SCAN+rVV10 single point, 7 runs (6 atoms): from 10 s (144 k-points, light settings) to 19 s (144 k-points, spin-polarised, light settings) on 4 vCPUs (AMD EPYC), summing to 99 s.", "r²SCAN+rVV10 single point, 4 runs (12 atoms, spin-polarised, light settings): from 10 s (72 k-points) to 15 s (120 k-points) on 16 vCPUs (AMD EPYC), summing to 46 s.", "r²SCAN+rVV10 relaxation, 2 runs (6 atoms): 12 s (432 k-points, 4 steps) and 14 s (200 k-points, 6 steps) on 16 vCPUs (AMD EPYC).", "r²SCAN+rVV10 single point with band energies (6 atoms, 192 k-points, bands at 175 k-points): 10 s on 16 vCPUs (AMD EPYC).", "r²SCAN+rVV10 single point with density of states (6 atoms, 135 k-points, 1,080-point k-mesh for the density of states): 9 s on 16 vCPUs (AMD EPYC).", "r²SCAN+rVV10+SOC single point with density of states (6 atoms, 135 k-points, 1,080-point k-mesh for the density of states): 28 s on 16 vCPUs (AMD EPYC).", "Together these used 39 vCPU-minutes."]}}